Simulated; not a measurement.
{"formula": "K2NaFeO3", "space_group": "Cmme", "property": "surface energy and band edges", "of": {"face": "(1 0 1)", "termination": "KFe, with 2 O at 0.11 Å beneath it as cut"}, "method": {"name": "r²SCAN+U (U = 2.5 eV on Fe) on a slab, with HSE06 for the band edges that are marked so", "program": "dft", "known_error": "Magnets with a gap are untested, and on ten faces of other crystals ionisation energies were on average 0.8 eV too low in r²SCAN and 0.4 eV off in HSE06, and up to 1.7 and 1.1 too low. No slab in those tests had a U."}, "notes": ["The slab was started in the crystal's magnetic order, and no other was tried at the face.", "The band edges are the crystal's own, and leave out the face's states in the gap.", "The moments are sizes, for each element's outermost atoms, however deep those lie. Each is within a sphere whose radius is about 0.4 of its atom's shortest bond, so a change in that bond at the face changes the value by that alone.", "The cut breaks 10.0 K–O (2.77 to 2.86 Å), 4.0 Na–O (2.31 Å) and 2.0 Fe–O (1.91 Å) bonds per nm², for the two new faces together.", "With a U, the d or f electrons at a face may have several states, and no other was sought.", "The slab is bare and stoichiometric. A learned potential (PET-OMat) chose its cut and starting positions, from which r²SCAN+U relaxed it, with its middle held. A reconstruction may have been missed.", "The remaining notes are on the crystal's structure and ground state.", "In our tests on oxides, the gap in r²SCAN with a U missed measured ones by 0.5 eV on average, and was about as often too wide as too narrow.", "r²SCAN+U can choose the wrong magnetic order, or give one to a crystal that really has none."], "structure": {"cell": {"a": 6.209, "b": 10.982, "c": 6.671}, "sites": [["K", "4a", 0.25, 0, 0], ["K", "4g", 0, 0.25, 0.3433], ["Na", "4b", 0.25, 0, 0.5], ["Fe", "4g", 0, 0.25, 0.8342], ["O", "4e", 0.25, 0.25, 0], ["O", "8m", 0, 0.1063, 0.6862]], "relaxed_in": "r²SCAN+U (U = 2.5 eV on Fe)", "starting_structure": "a calculated one from the Materials Project", "slab": {"atoms": 224, "thickness_A": 18.2, "surface_cell": {"a": 10.98, "b": 18.23, "gamma": 90.0}}}, "values": {"surface_energy_J_per_m2": 0.67, "ionisation_energy_eV": 3.58, "electron_affinity_eV": 0.49, "ionisation_energy_hse06_eV": 4.2, "electron_affinity_hse06_eV": 0.22, "gap_at_face_eV": 1.35, "filled_surface_states_above_valence_top_eV": 0.36, "empty_surface_states_below_conduction_bottom_eV": 1.38, "tensile_surface_stress_averaged_over_directions_N_per_m": 0.2, "outer_atoms_move_out_from_slab_middle_A": {"Fe": -0.27, "K": -0.18}, "moment_within_spheres_of_topmost_atoms_μB": {"Fe": 3.51}, "their_moment_within_spheres_in_the_crystal_μB": {"Fe": 3.66}}, "ground_state": {"method": "r²SCAN+U", "program": "dft", "energy_above_hull_meV_per_atom": 0, "magnetic_order": "antiferromagnetic"}, "run_times": {"this_property": ["The learned potential PET-OMat, first guess at the structure, which DFT may not use (28 atoms): 7 s on 4 vCPUs (Intel Xeon).", "The learned potential PET-OMat, screening and relaxations of candidate slabs, 4 runs: from 1.9 min (at most 96 atoms, 1 face) to 9.7 min (at most 200 atoms, 8 faces) on 16 vCPUs (AMD EPYC), summing to 21 min.", "r²SCAN+U relaxation in a fixed cell, 7 runs (spin-polarised, cell with vacuum): from 78 s (56 atoms, 6 k-points, 5 steps) to 11 min (140 atoms, 6 k-points, 6 steps) on 16 vCPUs (Intel Xeon), summing to 32 min.", "r²SCAN+U single point, 15 runs (spin-polarised): from 13 s (28 atoms, 32 k-points) to 12 min (140 atoms, 12 k-points, cell with vacuum) on 16 vCPUs, summing to 50 min.", "r²SCAN+U single point with band energies, 3 runs (spin-polarised, cell with vacuum): from 3.0 min (84 atoms, 8 k-points, bands at 14 k-points) to 23 min (140 atoms, 12 k-points, bands at 14 k-points) on 16 vCPUs (Intel Xeon), summing to 46 min.", "r²SCAN+U single point with band energies, 2 runs (28 atoms, bands at 1 k-point, spin-polarised): 43 s (16 k-points) and 58 s (24 k-points) on 4 vCPUs (Intel Xeon).", "HSE06 single point with band energies (28 atoms, 16 k-points, bands at 2 k-points, spin-polarised): 59 s on 16 vCPUs (Intel Xeon).", "HSE06 single point, 3 runs (spin-polarised, cell with vacuum): from 4.3 min (56 atoms, 4 k-points) to 21 min (140 atoms, 2 k-points) on 16 vCPUs (Intel Xeon), summing to 41 min.", "Together these used 51 vCPU-hours.", "These runs were for 4 cuts of its faces together."]}}